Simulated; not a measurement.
{"material": "amorphous SiO₂/largely crystalline HfO₂ with an oxide layer of 75% B and 25% Hg", "family": "dipole layers between amorphous silica and largely crystalline hafnia", "design": {"dopant": "Hg", "codopant": "B", "share": 75}, "added_cations_1e14_per_cm2": {"B": 5.44, "Hg": 1.81}, "method": "Learned potentials made this structure. NEP89 quenched the two films, and PET-MAD relaxed them, and then, with every mass set to 25 u, melted the middle of the stack at 5000 K, held it at 3200 K for 4.5 ps, cooled it to 1400 K in 9 ps and then to 100 K, and relaxed it. r²SCAN at 500 eV (PAW, Γ point, dipole correction) then relaxed it for up to 12 steps, towards 0.12 eV/Å. Atoms tagged 0 stayed where the potentials put them, and those tagged 2 moved as one body. The undoped stacks' and crystalline oxides' values were calculated beforehand in the DFT code, with the same PAW files. A threshold shift is the vacuum step of a blank, which is the same stack with a layer of HfO₂, less this stack's.", "check_against_measurements": "This method missed its check: for six elements, differences between mean shifts were 0.32 V off, where 0.25 was allowed and predicting no change gives 0.44. That supports a large change's direction, and not its size. The other quantities are unchecked. No measured shift was compared for B. No measured shift was compared for Hg.", "limits": "There is no silicon channel, gate metal or fixed charge, and the layer was put at the interface by hand. The potentials have no explicit long-range electrostatics. PET-MAD's energies favour large dipoles more than r²SCAN's do, so it probably exaggerates differences between layers. The slab's free faces can set its gap. The melt's height is fixed by an assumed volume for each oxide, which the added thickness mostly repeats.", "note": "This is one small glass. Its step scatters from glass to glass by 0.6 to 1.2 V, depending on the layer, so only the mean of many is a prediction. A state's shares are as the DFT code divides it among the atoms, and another division would give other shares.", "zero_of_the_shifts": "The blank only adds HfO₂ to HfO₂, which should shift nothing, yet its vacuum step lies 0.26 ± 0.05 V from that of the stack with no layer, for an unknown cause. So the zero of these shifts is unsure by about that much, and those from the blank were mostly more negative than the measured ones.", "threshold_shift_of_all_cells_V": {"mean": -0.563, "standard_error": 0.1, "cells": 96, "mean_from_the_stack_with_no_layer": -0.303}, "r2SCAN": {"vacuum_step_hafnia_less_silica_eV": -2.189, "slab_gap_eV": 1.545, "highest_filled_state_shares": {"Si": 0.0, "O": 0.94, "Hf": 0.02, "B": 0.03, "Hg": 0.0}, "lowest_empty_state_shares": {"Si": 0.0, "O": 0.42, "Hf": 0.05, "B": 0.01, "Hg": 0.52}, "threshold_shift_V": 0.107, "largest_force_left_eV_per_angstrom": 0.408, "dopants": {"B": {"effective_coordination_number": 2.93, "oxygen_bond_angstrom": 1.374, "share_of_its_oxygens_on_Si": 0.22, "share_of_its_oxygens_on_Hf": 0.78}, "Hg": {"effective_coordination_number": 2.61, "oxygen_bond_angstrom": 2.139, "share_of_its_oxygens_on_Si": 0.0, "share_of_its_oxygens_on_Hf": 1.0}}, "Si_O_Si_bridges": 45, "oxygens_on_one_Si": 6, "O_O_bonds": 0}, "structure_from_the_learned_potentials": {"cell_angstrom": [10.5, 10.5, 29.0], "elements": "Si Si Si O O Si O Si O O O O O Si O Si O Si O O O Si O O Si O O O O O Si Si Si O Si Si O Si O O O O Si O Si O O O O O Si Si O O O Si Si O O O Si O O Si O O O O O O O O Hf O O O Hf O O O O O O O O O O O Hf Hf O O O O Hf O Hf Hf Hf Hf Hf O O O O Hf O Hf O Hf Hf O O O O Hf O O Hf O Hf Hf Hf O O Hf Hf O Hf Hf O O O O Hf O O O O O O O O O O O O B B O Hg B O B O B B O O O O Hg O", "tags": "1000001001111010101000100000111111001100000110100011111111101111011010001222122122122221111112211121212112121222112111222112211122122121112212211111111111111111111", "positions_angstrom": [[4.381, 6.219, 12.015], [4.351, 6.326, 8.925], [2.448, 8.462, 8.076], [2.838, 4.144, 6.236], [7.627, 9.33, 5.378], [5.653, 1.527, 7.825], [5.382, 0.527, 9.034], [7.677, 0.293, 6.073], [6.146, 0.677, 6.506], [0.583, 4.196, 12.651], [8.476, 7.376, 12.289], [3.95, 6.324, 10.462], [3.462, 5.034, 12.617], [7.079, 5.138, 6.178], [9.547, 10.027, 11.913], [1.261, 4.443, 6.486], [2.1, 4.096, 10.638], [0.442, 7.311, 6.427], [4.346, 9.146, 10.689], [1.574, 8.473, 6.693], [0.241, 3.421, 5.685], [9.214, 2.897, 6.001], [8.421, 4.755, 12.185], [8.537, 1.519, 5.342], [8.112, 7.9, 6.008], [5.745, 7.101, 8.767], [7.882, 7.853, 7.629], [10.353, 6.924, 7.878], [10.017, 3.814, 10.266], [0.887, 1.057, 11.134], [0.112, 7.476, 9.391], [9.789, 0.987, 11.249], [7.63, 6.092, 11.712], [0.544, 6.143, 10.178], [7.291, 6.694, 8.618], [4.309, 4.074, 6.915], [2.972, 0.671, 15.862], [8.655, 8.766, 11.428], [3.362, 9.729, 8.424], [4.557, 2.524, 7.227], [8.149, 4.062, 5.617], [8.451, 0.153, 7.49], [8.473, 1.536, 8.359], [9.387, 8.315, 10.031], [4.098, 10.359, 9.677], [7.405, 5.312, 7.77], [1.39, 8.463, 9.316], [3.285, 7.091, 7.99], [7.002, 2.208, 8.429], [9.685, 7.836, 5.574], [4.064, 9.183, 12.287], [9.7, 3.788, 11.874], [7.783, 6.26, 10.088], [6.031, 6.045, 12.103], [9.294, 2.23, 12.187], [2.389, 1.044, 11.699], [7.993, 3.89, 15.535], [9.066, 1.115, 9.804], [2.664, 2.388, 12.511], [4.376, 4.826, 8.349], [2.222, 3.961, 12.354], [3.936, 7.629, 12.74], [7.258, 2.672, 14.735], [0.852, 4.588, 9.735], [0.984, 4.418, 8.106], [3.308, 1.058, 10.373], [0.685, 1.278, 16.057], [9.368, 2.627, 7.599], [2.783, 10.173, 12.537], [7.318, 6.586, 5.444], [1.026, 5.926, 5.848], [5.529, 4.662, 5.989], [9.078, 1.526, 17.844], [3.816, 6.448, 21.836], [6.304, 1.202, 23.595], [3.817, 9.948, 21.837], [8.87, 8.194, 18.266], [6.346, 6.449, 21.638], [1.099, 6.444, 21.659], [7.553, 6.411, 17.491], [6.303, 4.7, 23.592], [3.504, 1.195, 23.655], [5.317, 1.168, 20.097], [8.744, 8.196, 23.658], [1.058, 4.695, 23.615], [6.304, 8.205, 23.588], [9.073, 2.942, 21.843], [7.923, 3.459, 17.107], [6.102, 9.86, 19.235], [4.707, 1.318, 16.581], [2.181, 5.627, 18.345], [4.923, 4.608, 20.024], [10.24, 8.242, 20.011], [6.346, 9.955, 21.634], [2.355, 6.446, 23.238], [7.359, 4.807, 19.575], [0.985, 9.893, 19.467], [0.737, 3.241, 15.817], [10.191, 1.193, 22.138], [9.052, 4.617, 18.535], [7.596, 9.947, 23.223], [5.061, 2.831, 17.93], [1.1, 9.947, 21.657], [4.709, 10.113, 17.801], [5.022, 8.175, 19.967], [2.355, 2.944, 23.238], [10.401, 3.26, 17.63], [10.188, 4.693, 22.141], [7.145, 1.071, 18.423], [7.596, 6.446, 23.225], [2.355, 9.946, 23.239], [9.073, 9.944, 21.841], [2.347, 3.089, 19.534], [1.793, 0.115, 17.815], [6.348, 2.945, 21.635], [3.635, 4.33, 18.434], [2.255, 3.845, 14.468], [8.606, 2.686, 19.405], [7.596, 2.943, 23.224], [3.504, 8.196, 23.654], [4.935, 4.698, 22.119], [6.15, 6.448, 19.362], [0.996, 6.53, 19.533], [1.1, 2.94, 21.656], [3.819, 2.947, 21.839], [7.707, 9.278, 15.595], [6.503, 2.768, 19.459], [7.233, 9.249, 17.555], [4.934, 8.2, 22.117], [4.936, 1.198, 22.118], [4.776, 6.075, 17.907], [1.059, 8.197, 23.615], [8.742, 4.693, 23.656], [2.695, 3.52, 16.667], [10.189, 8.196, 22.14], [9.423, 8.503, 16.208], [9.7, 10.176, 18.486], [4.434, 2.867, 15.186], [1.06, 1.197, 23.615], [8.746, 1.192, 23.657], [9.552, 3.991, 15.099], [9.074, 6.445, 21.846], [3.502, 4.697, 23.653], [7.109, 9.336, 11.361], [10.377, 4.798, 20.086], [10.028, 6.451, 18.129], [7.23, 5.295, 15.356], [3.261, 3.443, 15.346], [7.132, 6.425, 16.139], [7.598, 9.694, 13.641], [3.657, 8.043, 17.507], [1.825, 0.663, 16.578], [6.241, 0.621, 15.483], [1.407, 2.545, 20.26], [0.613, 1.429, 20.048], [7.335, 1.45, 15.319], [6.685, 9.647, 12.662], [2.108, 8.262, 19.239], [5.364, 9.854, 12.967], [6.715, 7.552, 15.52], [7.484, 8.028, 19.665], [1.267, 8.092, 16.161], [8.477, 0.934, 15.9]]}, "structure_after_r2SCAN": {"cell_angstrom": [10.5, 10.5, 29.0], "elements": "Si Si Si O O Si O Si O O O O O Si O Si O Si O O O Si O O Si O O O O O Si Si Si O Si Si O Si O O O O Si O Si O O O O O Si Si O O O Si Si O O O Si O O Si O O O O O O O O Hf O O O Hf O O O O O O O O O O O Hf Hf O O O O Hf O Hf Hf Hf Hf Hf O O O O Hf O Hf O Hf Hf O O O O Hf O O Hf O Hf Hf Hf O O Hf Hf O Hf Hf O O O O Hf O O O O O O O O O O O O B B O Hg B O B O B B O O O O Hg O", "tags": "1000001001111010101000100000111111001100000110100011111111101111011010001222122122122221111112211121212112121222112111222112211122122121112212211111111111111111111", "positions_angstrom": [[4.341, 6.219, 12.01], [4.351, 6.326, 8.925], [2.448, 8.462, 8.076], [2.838, 4.144, 6.236], [7.627, 9.33, 5.378], [5.653, 1.527, 7.825], [5.36, 0.557, 9.058], [7.677, 0.293, 6.073], [6.146, 0.677, 6.506], [0.557, 4.198, 12.629], [8.411, 7.403, 12.32], [3.931, 6.325, 10.461], [3.396, 5.028, 12.595], [7.079, 5.138, 6.178], [9.518, 10.034, 11.964], [1.261, 4.443, 6.486], [2.059, 4.076, 10.565], [0.442, 7.311, 6.427], [4.346, 9.185, 10.712], [1.574, 8.473, 6.693], [0.241, 3.421, 5.685], [9.214, 2.897, 6.001], [8.399, 4.78, 12.201], [8.537, 1.519, 5.342], [8.112, 7.9, 6.008], [5.745, 7.101, 8.767], [7.882, 7.853, 7.629], [10.353, 6.924, 7.878], [9.968, 3.827, 10.25], [0.856, 1.072, 11.194], [0.103, 7.488, 9.389], [9.756, 0.991, 11.272], [7.59, 6.108, 11.714], [0.516, 6.147, 10.183], [7.291, 6.694, 8.618], [4.309, 4.074, 6.915], [2.97, 1.332, 16.284], [8.632, 8.78, 11.445], [3.362, 9.729, 8.424], [4.557, 2.524, 7.227], [8.149, 4.062, 5.617], [8.451, 0.153, 7.49], [8.473, 1.536, 8.359], [9.381, 8.322, 10.063], [4.073, 10.383, 9.679], [7.405, 5.312, 7.77], [1.39, 8.461, 9.321], [3.285, 7.091, 7.99], [7.002, 2.208, 8.429], [9.685, 7.836, 5.574], [4.036, 9.184, 12.297], [9.655, 3.8, 11.851], [7.768, 6.28, 10.103], [5.992, 6.039, 12.125], [9.251, 2.25, 12.197], [2.362, 1.064, 11.736], [7.81, 4.62, 15.689], [9.055, 1.109, 9.818], [2.626, 2.436, 12.544], [4.376, 4.826, 8.349], [2.177, 3.976, 12.222], [3.885, 7.626, 12.738], [7.061, 3.396, 14.896], [0.792, 4.605, 9.699], [0.984, 4.418, 8.106], [3.269, 1.064, 10.403], [0.639, 1.859, 16.106], [9.368, 2.627, 7.599], [2.769, 10.193, 12.572], [7.318, 6.586, 5.444], [1.026, 5.926, 5.848], [5.529, 4.662, 5.989], [8.712, 2.183, 17.954], [3.62, 7.138, 22.074], [6.107, 1.891, 23.834], [3.62, 10.637, 22.076], [8.566, 8.844, 18.507], [6.15, 7.138, 21.877], [0.902, 7.134, 21.898], [7.26, 7.17, 17.745], [6.106, 5.389, 23.831], [3.308, 1.884, 23.894], [5.174, 1.823, 20.323], [8.547, 8.886, 23.897], [0.862, 5.384, 23.854], [6.107, 8.894, 23.827], [8.876, 3.631, 22.082], [7.694, 4.175, 17.26], [5.925, 10.543, 19.507], [4.75, 2.002, 16.9], [2.039, 6.438, 18.72], [4.746, 5.298, 20.243], [10.11, 8.947, 20.232], [6.149, 10.645, 21.873], [2.159, 7.135, 23.477], [7.207, 5.483, 19.794], [0.692, 10.7, 19.662], [0.545, 3.814, 15.917], [9.994, 1.882, 22.377], [8.866, 5.179, 18.731], [7.4, 10.636, 23.462], [4.754, 3.551, 18.239], [0.904, 10.636, 21.896], [4.491, 10.721, 18.105], [4.812, 8.868, 20.188], [2.158, 3.633, 23.477], [10.126, 3.762, 17.783], [9.991, 5.382, 22.38], [6.672, 1.874, 18.326], [7.4, 7.135, 23.464], [2.159, 10.635, 23.478], [8.876, 10.634, 22.08], [2.079, 3.797, 19.767], [1.556, 1.094, 18.155], [6.151, 3.634, 21.874], [3.35, 4.991, 18.68], [2.116, 4.086, 14.647], [8.286, 3.253, 19.584], [7.399, 3.632, 23.463], [3.307, 8.885, 23.893], [4.738, 5.387, 22.358], [5.97, 7.078, 19.627], [0.667, 7.165, 19.774], [0.904, 3.629, 21.895], [3.622, 3.636, 22.078], [7.417, 9.956, 15.684], [6.216, 3.494, 19.7], [7.069, 9.997, 17.776], [4.737, 8.889, 22.356], [4.739, 1.887, 22.357], [4.587, 6.718, 18.136], [0.863, 8.886, 23.854], [8.546, 5.382, 23.895], [2.408, 4.38, 16.882], [9.992, 8.885, 22.379], [9.151, 9.135, 16.336], [9.43, 10.873, 18.697], [4.3, 3.526, 15.632], [0.863, 1.887, 23.854], [8.549, 1.882, 23.896], [9.374, 4.668, 15.263], [8.877, 7.134, 22.085], [3.306, 5.386, 23.892], [7.097, 9.387, 11.469], [10.185, 5.432, 20.286], [9.732, 7.069, 18.355], [7.088, 6.059, 15.571], [3.066, 4.013, 15.634], [6.873, 7.152, 16.386], [7.511, 10.057, 13.736], [3.861, 8.684, 17.855], [1.745, 1.419, 16.836], [6.102, 1.256, 15.519], [1.151, 3.253, 20.513], [0.333, 2.149, 20.31], [7.174, 2.14, 15.386], [6.654, 9.765, 12.731], [1.618, 9.01, 18.699], [5.318, 9.828, 13.043], [6.37, 8.279, 15.809], [7.282, 8.732, 19.949], [0.62, 9.114, 16.851], [8.319, 1.613, 15.961]]}, "run_times": ["melt and quench of 2 cells with the learned potential PET-MAD, 64 runs (163 atoms): 2,008 to 6,392 s each on 4 vCPUs (AMD EPYC, Intel Xeon).", "r²SCAN relaxation, 120 runs (163 atoms): 135 to 1,587 s each on 16 vCPUs (AMD EPYC, Intel Xeon).", "HSE06 single point, 3 runs (163 atoms): 745 to 1,022 s each on 16 vCPUs (Intel Xeon)."]}